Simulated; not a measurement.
{"formula": "BaCaFeF7", "space_group": "P2/c", "property": "band gap and magnetic moments under pressure", "method": {"name": "r²SCAN+U (U = 2.5 eV on Fe), from cells of slightly less and more volume with the shape and atoms relaxed, at 0 K", "program": "dft", "known_error": "In our tests of r²SCAN on nine mostly stiff crystals without moments, the gap's dE/d ln V was on average 1.0 eV from the measured one and its dE/dP 7 meV per GPa, though a soft crystal's error per GPa can be many times that, and those tests say nothing of a magnet's slopes."}, "notes": ["The remaining notes are on the crystal's structure and ground state.", "In our tests on five chlorides and bromides, the gap in r²SCAN with a U was up to 1.5 eV too narrow. We have tested no fluoride, whose gap may be several eV too narrow.", "r²SCAN+U can choose the wrong magnetic order, or give one to a crystal that really has none."], "caution": "Some of these results are doubtful; see the notes after them.", "values": {"gap_slope_with_pressure_meV_per_GPa": -10.5, "gap_slope_with_log_volume_eV": 0.67, "least_direct_gap_slope_with_log_volume_eV": 0.67, "log_moment_slope_with_log_volume": 0.0, "hydrostatic_bulk_modulus_GPa": 63.5}, "structure": {"cell": {"a": 5.428, "b": 5.435, "c": 19.715, "beta": 103.71}, "sites": [["Ba", "4g", 0.1785, 0.2398, 0.4309], ["Ca", "2e", 0, 0.6798, 0.25], ["Ca", "2f", 0.5, 0.2099, 0.25], ["Fe", "4g", 0.3244, 0.2265, 0.6193], ["F", "4g", 0.0035, 0.2846, 0.9439], ["F", "4g", 0.1496, 0.0207, 0.6777], ["F", "4g", 0.24, 0.3795, 0.3102], ["F", "4g", 0.2474, 0.4971, 0.6756], ["F", "4g", 0.3412, 0.0631, 0.0632], ["F", "4g", 0.3696, 0.1218, 0.8146], ["F", "4g", 0.4778, 0.4061, 0.5596]], "relaxed_in": "r²SCAN+U (U = 2.5 eV on Fe)", "starting_structure": "a guess, made by putting other elements into another crystal's structure, and relaxing or resizing it with learned potentials"}, "ground_state": {"method": "r²SCAN+U", "program": "dft", "energy_above_hull_meV_per_atom": 3, "band_gap_eV": 3.92, "magnetic_order": "antiferromagnetic"}, "notes_on_the_results": {"notes": ["With 2% less and more volume (steps of 0.02 in ln V), and the shape and atoms relaxed, in the same magnetic order, the pressure changes by +1.34 and −1.20 GPa, which is a bulk modulus of 63.5 GPa. Each 1% of volume changes a by 0.32%, b by 0.41% and c by 0.27%, and the angles too.", "The r²SCAN+U gap changes by −14 meV when squeezed and by +13 meV when stretched, so dE/d ln V is 0.67 eV and dE/dP is −10.5 meV per GPa.", "The gap stays direct, so the least direct gap has nearly the same slope.", "The integral of the spin density's size, which is 0.50 μB per atom, changes by −0.01% when squeezed and by +0.01% when stretched, so d ln m/d ln V is 0.00.", "A slope of under 1 eV in the volume is within the method's error, so even its sign is unsure."]}, "run_times": {"this_property": ["r²SCAN+U relaxation in a fixed cell, 7 runs (40 atoms, 72 k-points, spin-polarised): from 55 s (3 steps) to 4.7 min (5 steps) on 16 vCPUs, summing to 16 min.", "r²SCAN+U single point with band energies, 3 runs (40 atoms, 72 k-points, bands at 25 k-points, spin-polarised): 72 s to 2.4 min each on 16 vCPUs (Intel Xeon), summing to 5.2 min.", "Together these used 5.6 vCPU-hours."]}}